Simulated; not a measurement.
{"title": "First ligand exchange, on zinc-blende ZnS(110), with one H₂S for each top Zn, a third of them split into SH and H: TiCl₄ binds at S–H and loses Cl as HCl", "sort": "first ligand exchange", "process": "Steps of this sort occur in a precursor's half-cycle of atomic layer deposition. These molecules and this surface are one of many combinations that were calculated for comparison, and need not be a working process.", "equation": "S–H* + TiCl₄ → S–TiCl₃* + HCl", "notation": "A star marks what is bound to the surface.", "surface": "zinc-blende ZnS(110), with one H₂S for each top Zn, a third of them split into SH and H", "molecules": ["TiCl₄, titanium tetrachloride", "HCl, hydrogen chloride"], "series": [{"series": "on several surfaces: TiCl₄ binds at X–H and loses Cl as HCl", "what_changes": "the surface", "here": "zinc-blende ZnS(110), with one H₂S for each top Zn, a third of them split into SH and H"}, {"series": "on zinc-blende ZnS(110), with one H₂S for each top Zn, a third of them split into SH and H: MCl₄ binds at S–H and loses Cl as HCl", "what_changes": "the central atom M", "here": "Ti"}, {"series": "on zinc-blende ZnS(110), with one H₂S for each top Zn, a third of them split into SH and H: TiL₄ binds at S–H and loses L as HL", "what_changes": "the ligand L", "here": "Cl"}], "method": {"slab": "The slab was cut from the bulk crystal, with 5 atomic layers and a bare, relaxed back. The lowest 2 are held. The top's arrangement is the lowest in DFT of several that annealing with the learned potential PET-MAD-S proposed. The cell has r²SCAN+rVV10's own lattice constants. Its whole H₂S molecules would probably leave at the temperatures of deposition. For this record DFT relaxed all but the 24 held atoms of the slab's 78 (Zn₃₀H₁₂S₃₆), in a periodic cell of 11.39 by 10.74 Å at 90° (1.22 nm²) that is 27.5 Å high.", "dft": "Plane-wave PAW DFT in our DFT code, with a cutoff of 510 eV (around which the plane waves fade out), a 2×2 mesh of k-points shifted from Γ by 0.5 and 0.5 of a step, Gaussian smearing of 0.01 eV and a dipole correction. Each gas is one molecule in a box, at the same cutoff. Structures were converged on r²SCAN+rVV10's own forces, to 0.03 eV/Å unless a doubt says otherwise, by our optimiser, in which a learned potential only chooses the next point. Each energy is then a single point with a search for lower electronic states, magnetic ones included. The values in HSE06-D3(BJ), rev-vdW-DF2, RPBE and ωB97M-V are such single points on r²SCAN+rVV10's structures, and not those methods' own minima or saddles. RPBE has no dispersion term, so can put a state that dispersion binds, as it does a large adsorbed molecule, far too high.", "search": "Paths were searched with the potential PET-MAD (PET-MAD-S 1.6, learned from r²SCAN without spin), with D3(BJ) added. From 18 choices of reacting atoms it relaxed 260 poses with the bonds half made, tried to climb from 35 of them to saddles, and drove the bonds from 20 other starts, and found 44 paths, repeats included. The choices were of these sorts: at an SH₂ bonded to one Zn, with that group's own hydrogen; at an SH bonded to one Zn, with that group's own hydrogen; at an SH bonded to three Zn, with that group's own hydrogen; at an S atom bonded to three Zn, with the proton of a neighbour, an SH₂ bonded to one Zn; at an SH₂ bonded to one Zn, with that group's own hydrogen, from a start that also touches an S atom bonded to three Zn; at an SH bonded to one Zn, with that group's own hydrogen, from a start that also touches an SH₂ bonded to one Zn; at an SH₂ bonded to one Zn, with that group's own hydrogen, from a start that also touches an SH bonded to one Zn; at an SH bonded to one Zn, with that group's own hydrogen, from a start that also touches an S atom bonded to three Zn. A second learned potential made 162 further searches for saddles and relaxed 200 poses of the adsorbed gas. The path that is given began as the second potential's proposal. 9 of the lowest paths were then tried in DFT. The record gives one that runs downhill from the gas if there is one, and otherwise the lowest, preferring those without side reactions. Each saddle has a negative curvature in DFT, and was followed down on both sides. A lower path, or another reaction altogether, may exist. Any barrier between the gas and the path's start wasn't searched for in DFT.", "zero_point_terms": "They are harmonic, from the vibrations of 9 atoms at and around the reacting bonds, with all the others held. Each is for r²SCAN+rVV10's own states, and needn't suit a method whose value is between others.", "warnings": "The optimiser's points go through the program's interface for dynamics, which can warn of a trajectory's energy whenever the search jumps to an unrelated structure. A real change of electronic state at a given structure shows against its single point, and is then listed as a doubt."}, "known_errors": ["This sort of step missed our check against measurements. Against 4 measured apparent activation energies, of silanes with silica's OH and of water with Al–CH₃, with zero-point terms added, r²SCAN+rVV10 was off by 0.27 eV on average (31% of their mean size), and too low in 2. On the same structures the error was 0.26 eV (30%) in HSE06-D3(BJ), 0.28 eV (33%) in rev-vdW-DF2, 0.48 eV (56%) in RPBE. Of 5 differences over 0.3 eV between those cases, r²SCAN+rVV10 had the right sign in 3, and was off by 0.45 eV (55%) on average. One reference was measured in supercritical CO₂, and one is our slope through two measured rates. No barrier of a metal precursor, or on a nitride, was checked. As a rough test of energies, one molecule's ligand exchanges in r²SCAN+rVV10 released this share of a whole cycle's measured heat, which includes the film's condensation: 72% for Al₂O₃.", "In 97 random steps of this kind, searched with one potential, a second search with twice the tries found a path more than 0.1 eV lower, or one with no barrier, in 16, where barriers averaged 0.9 eV. Three slower ones hadn't ended, and neither search can find a mechanism that wasn't among its routes.", "On our structures, mostly of non-metals, VASP's single points repeated 133 of r²SCAN+rVV10's barriers to 0.008 eV on average (1% of their mean size), and 159 reaction energies to 0.012 eV (1%). A finer k-mesh moved such values by under 0.01 eV on average (under 1%), and by 0.17 eV at most.", "Energies are electronic ones, extrapolated to no smearing, with no zero-point, thermal or entropy terms and no spin–orbit coupling. They hold for this slab and coverage, and the slab's size wasn't varied for this case."], "reacting_bonds": {"site_and_mechanism": "at an SH₂ bonded to one Zn, with that group's own hydrogen", "bonds_to_form": ["H76–Cl81", "Ti79–S71"], "bonds_to_break": ["S71–H76"], "bonds_free_to_break_or_stay": ["Ti79–Cl81"]}, "outcome": "One saddle was found on the path. The path's largest rise is from the adsorbed complex to the products apart.", "values": [{"quantity": "barrier", "definition": "The energy of the saddle less that of the adsorbed complex. The path itself starts 0.07 eV above the latter, and no barrier between those two was calculated.", "eV": {"r²SCAN+rVV10": 0.72, "HSE06-D3(BJ)": 0.78, "rev-vdW-DF2": 0.73, "RPBE": 0.77, "ωB97M-V": 0.87}, "agreement": "The slab's 4 methods with dispersion span 0.15 eV, or 21% of r²SCAN+rVV10's value.", "zero_point_term_to_add_eV": {"r²SCAN+rVV10": -0.07}}, {"quantity": "saddle's energy from the gas", "definition": "The energy of the saddle less that of the reactants apart. It's negative where the saddle lies below the gas's level.", "eV": {"r²SCAN+rVV10": 0.09, "HSE06-D3(BJ)": -0.03, "rev-vdW-DF2": 0.19, "RPBE": 1.18, "ωB97M-V": 0.17}, "agreement": "The slab's 4 methods with dispersion lie on both sides of zero, and span 0.22 eV. RPBE, without dispersion, has the same sign as r²SCAN+rVV10.", "zero_point_term_to_add_eV": {"r²SCAN+rVV10": -0.05}}, {"quantity": "reverse barrier", "definition": "The energy of the saddle less that of the path's end.", "eV": {"r²SCAN+rVV10": 0.32, "HSE06-D3(BJ)": 0.45, "rev-vdW-DF2": 0.34, "RPBE": 0.39, "ωB97M-V": 0.5}, "agreement": "The slab's 4 methods with dispersion span 0.18 eV, or 56% of r²SCAN+rVV10's value.", "zero_point_term_to_add_eV": {"r²SCAN+rVV10": -0.05}}, {"quantity": "largest rise", "definition": "Each method's own largest rise from one state to a later one, between the reactants and the products, among the states that it calculated. In r²SCAN+rVV10 it's from the adsorbed complex to the products apart.", "eV": {"r²SCAN+rVV10": 0.77, "HSE06-D3(BJ)": 0.78, "rev-vdW-DF2": 0.73, "RPBE": 1.18, "ωB97M-V": 0.87}, "agreement": "The slab's 4 methods with dispersion span 0.14 eV, or 18% of r²SCAN+rVV10's value.", "zero_point_term_to_add_eV": {"r²SCAN+rVV10": -0.07}}, {"quantity": "adsorption energy", "definition": "The energy of the adsorbed complex less that of the reactants apart. It's negative where the gas binds, before it reacts. Only places near the reacting sites were searched.", "eV": {"r²SCAN+rVV10": -0.63, "HSE06-D3(BJ)": -0.82, "rev-vdW-DF2": -0.53, "RPBE": 0.4, "ωB97M-V": -0.7}, "agreement": "The slab's 4 methods with dispersion agree on the sign, and span 0.29 eV, or 46% of r²SCAN+rVV10's value. RPBE, without dispersion, has the opposite sign to r²SCAN+rVV10.", "zero_point_term_to_add_eV": {"r²SCAN+rVV10": 0.02}}, {"quantity": "reaction energy", "definition": "The energy of the products apart less that of the reactants apart. It's negative where the step releases energy. The surface after was relaxed from this path's end, and may not be in its lowest form.", "eV": {"r²SCAN+rVV10": 0.14, "HSE06-D3(BJ)": -0.1, "rev-vdW-DF2": 0.18, "RPBE": 0.68, "ωB97M-V": 0.0}, "agreement": "The slab's 4 methods with dispersion disagree on the sign, and span 0.28 eV, or 200% of r²SCAN+rVV10's value. RPBE, without dispersion, has the same sign as r²SCAN+rVV10.", "zero_point_term_to_add_eV": {"r²SCAN+rVV10": -0.04}}, {"quantity": "reaction energy to the lowest product found", "definition": "The same equation's energy, to the lowest product of a separate search over sites and conformers, which a learned potential proposed and DFT relaxed. No path to that product was calculated. This case's series take this value. Its route or site, before it relaxed: at an SH bonded to one Zn, with that group's own hydrogen, from a start that also touches an SH₂ bonded to one Zn. In it S61 is bonded to Ti79 and Zn49; S69 is bonded to H70, H77 and Zn53; Ti79 is bonded to Cl83, S61, Cl81 and Cl82.", "eV": {"r²SCAN+rVV10": -0.08, "HSE06-D3(BJ)": -0.31, "rev-vdW-DF2": -0.04, "RPBE": 0.55, "ωB97M-V": -0.2}, "agreement": "The slab's 4 methods with dispersion agree on the sign, and span 0.27 eV. RPBE, without dispersion, has the opposite sign to r²SCAN+rVV10."}, {"quantity": "reaction energy before anything leaves", "definition": "The energy of the path's end less that of the reactants apart.", "eV": {"r²SCAN+rVV10": -0.23, "HSE06-D3(BJ)": -0.49, "rev-vdW-DF2": -0.15, "RPBE": 0.79, "ωB97M-V": -0.33}, "agreement": "The slab's 4 methods with dispersion agree on the sign, and span 0.34 eV, or 148% of r²SCAN+rVV10's value. RPBE, without dispersion, has the opposite sign to r²SCAN+rVV10.", "zero_point_term_to_add_eV": {"r²SCAN+rVV10": 0.0}}, {"quantity": "desorption energy of what leaves", "definition": "The energy of the products apart less that of the path's end. It includes the surface's relaxation afterwards, and no barrier to it was searched for.", "eV": {"r²SCAN+rVV10": 0.37, "HSE06-D3(BJ)": 0.39, "rev-vdW-DF2": 0.33, "RPBE": -0.11, "ωB97M-V": 0.33}, "agreement": "The slab's 4 methods with dispersion agree on the sign, and span 0.06 eV, or 16% of r²SCAN+rVV10's value. RPBE, without dispersion, has the opposite sign to r²SCAN+rVV10.", "zero_point_term_to_add_eV": {"r²SCAN+rVV10": -0.04}}], "rate_constants": {"about": "log₁₀ of rates in s⁻¹ over one saddle at one site, by harmonic transition-state theory. Each takes its method's energies, and r²SCAN+rVV10's quantum vibrations of the atoms that the zero-point terms cover, with those under 50 cm⁻¹ raised to that. The spread is that of the methods with dispersion. It isn't the whole error, since tunnelling, other paths, anharmonic motion and the other atoms' entropy are left out. None is given where a barrier is too low for the theory, or from a molecule that the method binds by under 3kT. They haven't been checked against measurements, and aren't rates of growth or etching.", "tables": [{"of": "From the gas over the saddle. It's for a free site and an ideal gas at 1 Torr, and holds while adsorbed molecules mostly desorb again. None is given where they would mostly fill the site.", "rates": [{"celsius": 100, "log10_per_second": {"r²SCAN+rVV10": -0.7, "HSE06-D3(BJ)": 1.0, "rev-vdW-DF2": -2.0, "RPBE": -15.3, "ωB97M-V": -1.7}, "spread_in_decades": 3.0}, {"celsius": 200, "log10_per_second": {"r²SCAN+rVV10": -0.4, "HSE06-D3(BJ)": 1.0, "rev-vdW-DF2": -1.4, "RPBE": -12.0, "ωB97M-V": -1.2}, "spread_in_decades": 2.4}, {"celsius": 300, "log10_per_second": {"r²SCAN+rVV10": -0.2, "HSE06-D3(BJ)": 0.9, "rev-vdW-DF2": -1.0, "RPBE": -9.7, "ωB97M-V": -0.8}, "spread_in_decades": 1.9}, {"celsius": 400, "log10_per_second": {"r²SCAN+rVV10": 0.0, "HSE06-D3(BJ)": 1.0, "rev-vdW-DF2": -0.7, "RPBE": -8.1, "ωB97M-V": -0.6}, "spread_in_decades": 1.7}]}, {"of": "From the adsorbed complex over the saddle. The molecule can desorb instead, so this doesn't rank gases by how readily they react.", "rates": [{"celsius": 100, "log10_per_second": {"r²SCAN+rVV10": 3.5, "HSE06-D3(BJ)": 2.6, "rev-vdW-DF2": 3.4, "RPBE": null, "ωB97M-V": 1.5}, "spread_in_decades": 2.0}, {"celsius": 200, "log10_per_second": {"r²SCAN+rVV10": 5.3, "HSE06-D3(BJ)": 4.7, "rev-vdW-DF2": 5.3, "RPBE": null, "ωB97M-V": 3.8}, "spread_in_decades": 1.5}, {"celsius": 300, "log10_per_second": {"r²SCAN+rVV10": 6.5, "HSE06-D3(BJ)": 6.0, "rev-vdW-DF2": 6.5, "RPBE": null, "ωB97M-V": 5.3}, "spread_in_decades": 1.2}, {"celsius": 400, "log10_per_second": {"r²SCAN+rVV10": 7.4, "HSE06-D3(BJ)": 6.9, "rev-vdW-DF2": 7.4, "RPBE": null, "ωB97M-V": 6.3}, "spread_in_decades": 1.1}]}, {"of": "Backwards from the path's end over the saddle. The molecule can desorb instead, so this doesn't rank gases by how readily they react.", "rates": [{"celsius": 100, "log10_per_second": {"r²SCAN+rVV10": 8.2, "HSE06-D3(BJ)": 6.4, "rev-vdW-DF2": 7.9, "RPBE": null, "ωB97M-V": 5.9}, "spread_in_decades": 2.3}, {"celsius": 200, "log10_per_second": {"r²SCAN+rVV10": 8.9, "HSE06-D3(BJ)": 7.6, "rev-vdW-DF2": 8.7, "RPBE": null, "ωB97M-V": 7.1}, "spread_in_decades": 1.8}, {"celsius": 300, "log10_per_second": {"r²SCAN+rVV10": 9.4, "HSE06-D3(BJ)": 8.3, "rev-vdW-DF2": 9.3, "RPBE": null, "ωB97M-V": 7.9}, "spread_in_decades": 1.5}, {"celsius": 400, "log10_per_second": {"r²SCAN+rVV10": 9.8, "HSE06-D3(BJ)": 8.8, "rev-vdW-DF2": 9.6, "RPBE": null, "ωB97M-V": 8.5}, "spread_in_decades": 1.3}]}]}, "notes": ["The search met a form of the surface 0.08 eV below the one that it began from, and energies count from the lower. A state that doesn't share that form may be too high by about as much."], "states": {"about": "All of these are r²SCAN+rVV10's, unless a key names another method. An atom's number is its place in the cell, and a bonded neighbour is any atom within about 1.3 times the sum of the covalent radii, which at a saddle can be a mere contact. Energies count from the surface before the step, with any arriving gas far away. An imaginary wavenumber is from DFT's curvature along a direction that the optimiser's model gave, so its size is a lower limit. Stiff vibrations are the harmonic ones above 1300 cm⁻¹, of the atoms around the reacting bonds alone. A slab's gap and edges are those of the whole thin slab at its k-points, surface states and underside included, so they aren't the material's own. Those points omit Γ, so they can overstate even the slab's gap, and serve only to compare states. Where a molecule has no bound empty level, its LUMO is a state of its box. The dipole is the whole cell's, and is positive where its positive end is on top.", "in_order": [{"state": "the surface before the step", "is": "a minimum", "lengths_Å": {"S71–H76": 1.37}, "stiff_vibrations_per_cm": [2308, 2453], "bonded_neighbours_Å": {"S71": "H72 1.36, H76 1.37, Zn54 2.45", "H76": "S71 1.37"}, "bader_charges_e": {"S71": -0.12, "H76": 0.1}, "gap_eV": {"r²SCAN+rVV10": 3.69, "HSE06-D3(BJ)": 4.4}, "band_edges_from_the_vacuum_eV": {"r²SCAN+rVV10": {"highest_filled": -6.07, "lowest_empty": -2.38}, "HSE06-D3(BJ)": {"highest_filled": -6.53, "lowest_empty": -2.13}}, "dipole_e_Å": 0.3}, {"state": "the arriving gas", "is": "a molecule of TiCl₄", "lengths_Å": {"Ti79–Cl81": 2.17}, "bonded_neighbours_Å": {"Ti79": "Cl83 2.17, Cl81 2.17, Cl82 2.17, Cl80 2.17", "Cl81": "Ti79 2.17"}, "bader_charges_e": {"Ti79": 2.03, "Cl81": -0.51}, "homo_lumo_gap_eV": {"r²SCAN+rVV10": 4.07, "HSE06-D3(BJ)": 5.11}}, {"state": "the adsorbed complex", "is": "a minimum off the path, the lowest that was found with the gas whole, which may lie at another site", "energy_eV": -0.63, "lengths_Å": {"Ti79–Cl81": 2.21, "Ti79–S63": 2.68, "Cl80–H74": 2.35}, "stiff_vibrations_per_cm": [2387, 2511], "bonded_neighbours_Å": {"S63": "H64 1.35, Zn50 2.30, Ti79 2.68", "H74": "S67 1.35", "Ti79": "Cl82 2.20, Cl81 2.21, Cl83 2.23, Cl80 2.23, S63 2.68", "Cl80": "Ti79 2.23", "Cl81": "Ti79 2.21"}, "bader_charges_e": {"S63": -0.53, "H74": 0.07, "Ti79": 2.04, "Cl80": -0.57, "Cl81": -0.54, "sum over the atoms from the gas": -0.12}, "gap_eV": {"r²SCAN+rVV10": 1.83, "HSE06-D3(BJ)": 2.78}, "dipole_e_Å": -0.1, "other_bonds_since_the_reactants": "S63–Ti79 formed"}, {"state": "the path's start", "is": "a minimum", "energy_eV": -0.56, "lengths_Å": {"H76–Cl81": 4.06, "Ti79–S71": 3.25, "S71–H76": 1.38, "Ti79–Cl81": 2.29}, "other_bonds_since_the_reactants": "S63–Ti79 formed"}, {"state": "the saddle", "is": "a saddle", "energy_eV": 0.09, "lengths_Å": {"H76–Cl81": 1.46, "Ti79–S71": 2.65, "S71–H76": 1.74, "Ti79–Cl81": 2.71}, "angles_deg": {"S71–H76–Cl81": 152, "Ti79–Cl81–H76": 69, "H76–S71–Ti79": 68, "Cl81–Ti79–S71": 71}, "imaginary_wavenumber_per_cm": 125, "stiff_vibrations_per_cm": [2674], "bonded_neighbours_Å": {"S71": "H72 1.34, H76 1.74, Zn54 2.45, Ti79 2.65", "H76": "Cl81 1.46, S71 1.74", "Ti79": "Cl82 2.19, Cl83 2.20, Cl80 2.21, Cl81 2.71, S63 2.58, S71 2.65", "Cl81": "H76 1.46, Ti79 2.71"}, "bader_charges_e": {"S71": -0.46, "H76": 0.34, "Ti79": 2.02, "Cl81": -0.49}, "gap_eV": {"r²SCAN+rVV10": 1.7, "HSE06-D3(BJ)": 2.62}, "dipole_e_Å": -0.04, "other_bonds_since_the_reactants": "S63–Ti79 formed"}, {"state": "the path's end", "is": "a minimum", "energy_eV": -0.23, "lengths_Å": {"H76–Cl81": 1.32, "Ti79–S71": 2.41, "S71–H76": 3.27, "Ti79–Cl81": 4.5}, "stiff_vibrations_per_cm": [2415, 2655], "bonded_neighbours_Å": {"S71": "H72 1.35, Ti79 2.41, Zn54 2.42", "H76": "Cl81 1.32", "Ti79": "Cl83 2.19, Cl82 2.21, Cl80 2.21, S71 2.41, S63 2.60", "Cl81": "H76 1.32"}, "bader_charges_e": {"S71": -0.5, "H76": 0.33, "Ti79": 2.0, "Cl81": -0.39}, "gap_eV": {"r²SCAN+rVV10": 1.86, "HSE06-D3(BJ)": 2.78}, "dipole_e_Å": -0.06, "other_bonds_since_the_reactants": "S63–Ti79 formed"}, {"state": "the surface after the step", "is": "a minimum", "lengths_Å": {"Ti79–S71": 2.41}, "stiff_vibrations_per_cm": [2654], "bonded_neighbours_Å": {"S71": "H72 1.35, Ti79 2.41, Zn54 2.44", "Ti79": "Cl83 2.19, Cl82 2.20, Cl80 2.22, S71 2.41, S63 2.59"}, "bader_charges_e": {"S71": -0.49, "Ti79": 2.0}, "gap_eV": {"r²SCAN+rVV10": 1.75, "HSE06-D3(BJ)": 2.67}, "band_edges_from_the_vacuum_eV": {"r²SCAN+rVV10": {"highest_filled": -6.41, "lowest_empty": -4.66}, "HSE06-D3(BJ)": {"highest_filled": -6.88, "lowest_empty": -4.22}}, "dipole_e_Å": 0.07, "other_bonds_since_the_reactants": "S63–Ti79 formed"}, {"state": "the leaving gas", "is": "a molecule of HCl", "lengths_Å": {"H76–Cl81": 1.28}, "stiff_vibrations_per_cm": [2971], "bonded_neighbours_Å": {"H76": "Cl81 1.28", "Cl81": "H76 1.28"}, "bader_charges_e": {"H76": 0.29, "Cl81": -0.29}, "homo_lumo_gap_eV": {"r²SCAN+rVV10": 7.77, "HSE06-D3(BJ)": 8.29}}]}, "structures": {"about": "Positions in Å of the reacting groups and the atoms that hold them, with the vacuum along +z. The slab is periodic in its plane, so two bonded atoms may be printed a cell apart. The minima and saddles are r²SCAN+rVV10's.", "the path's start": "Zn54 11.34 5.18 13.63; S63 15.26 6.54 15.74; S71 11.45 6.72 15.54; H72 10.57 6.16 16.40; H76 10.58 7.70 15.11; Ti79 13.76 6.87 17.81; Cl80 11.92 7.13 19.03; Cl81 13.82 9.06 17.15; Cl82 13.36 4.68 17.33; Cl83 15.35 6.78 19.30", "the saddle": "Zn54 11.39 5.19 13.66; S63 15.06 6.47 15.79; S71 11.68 6.54 15.69; H72 10.48 6.53 16.28; H76 12.18 8.08 16.32; Ti79 13.37 6.26 17.71; Cl80 11.55 6.31 18.98; Cl81 13.00 8.90 17.22; Cl82 13.67 4.10 17.49; Cl83 14.90 6.88 19.17", "the path's end": "Zn54 11.43 5.19 13.69; S63 15.06 6.42 15.81; S71 11.84 6.76 15.48; H72 10.60 6.87 15.98; H76 9.80 9.25 16.00; Ti79 13.06 6.02 17.43; Cl80 11.13 5.58 18.41; Cl81 10.08 9.38 17.28; Cl82 14.01 4.04 17.64; Cl83 13.81 7.65 18.68"}, "run_times": ["search for the step's paths with the learned potential PET-MAD and D3(BJ) (83 atoms): 2,489 s on 16 vCPUs (AMD EPYC).", "first guesses at the step's saddles with the learned potential PET-MAD and D3(BJ) (83 atoms): 264 s on 16 vCPUs (AMD EPYC).", "searches for saddles and their ends with a learned potential, and not DFT, 3 runs (83 atoms): 10 to 142 s each on one shared H100.", "turning groups about their bonds, with no energies: 2 s on 4 vCPUs (AMD EPYC).", "relaxations with a learned potential, and not DFT, 2 runs (81 to 83 atoms): 17 to 27 s each on one shared H100.", "checks of the proposed structures with the learned potential PET-MAD and D3(BJ), 2 runs (83 atoms): 20 to 94 s each on 8 vCPUs (AMD EPYC, Intel Xeon).", "r²SCAN+rVV10 relaxation in our DFT code, with the learned potential PET-MAD choosing the steps, 12 runs (78 to 83 atoms): 58 to 134 s each on 16 vCPUs (AMD EPYC, Intel Xeon).", "r²SCAN+rVV10 single point in our DFT code, with a search for lower electronic states, 15 runs (78 to 83 atoms): 87 to 250 s each on 16 vCPUs (AMD EPYC, AMD EPYC 9755, Intel Xeon, Intel Xeon 6975P-C, Intel Xeon Platinum 8488C).", "r²SCAN+rVV10 relaxation of a molecule in our DFT code, with the learned potential PET-MAD choosing the steps, 2 runs (2 to 5 atoms): 15 to 19 s each on 8 vCPUs (AMD EPYC).", "r²SCAN+rVV10 single point of a molecule in our DFT code, with a search for lower electronic states, 2 runs (2 to 5 atoms): 16 to 28 s each on 8 vCPUs (AMD EPYC, AMD EPYC 9755).", "r²SCAN+rVV10 search for saddles and their ends in our DFT code, with the learned potential PET-MAD choosing the steps (83 atoms): 1,060 s on 16 vCPUs (AMD EPYC).", "search for the lowest product with the learned potential PET-MAD and D3(BJ) (83 atoms): 244 s on 16 vCPUs (AMD EPYC).", "rev-vdW-DF2 single point in our DFT code, with a search for lower electronic states, 2 runs (78 to 81 atoms): 63 to 145 s each on 16 vCPUs (AMD EPYC, AMD EPYC 9755).", "RPBE single point in our DFT code, with a search for lower electronic states, 2 runs (78 to 81 atoms): 56 to 63 s each on 16 vCPUs (AMD EPYC).", "HSE06-D3(BJ) single point in our DFT code, with a search for lower electronic states, 2 runs (78 to 81 atoms): 370 to 499 s each on 16 vCPUs (AMD EPYC).", "a run of our DFT code that needed more memory (81 atoms): 4,016 s on 16 vCPUs (Intel Xeon 6975P-C).", "ωB97M-V single point in our DFT code, with a search for lower electronic states (81 atoms): 91 s on one H100.", "rev-vdW-DF2 single point of a molecule in our DFT code, with a search for lower electronic states, 2 runs (2 to 5 atoms): 15 to 22 s each on 8 vCPUs (AMD EPYC, AMD EPYC 9755).", "RPBE single point of a molecule in our DFT code, with a search for lower electronic states, 2 runs (2 to 5 atoms): 8 to 10 s each on 8 vCPUs (AMD EPYC).", "HSE06-D3(BJ) single point of a molecule in our DFT code, with a search for lower electronic states, 2 runs (2 to 5 atoms): 17 s each on 8 vCPUs (AMD EPYC, AMD EPYC 9755).", "ωB97M-V single point of a molecule in our DFT code, with a search for lower electronic states, 2 runs (2 to 5 atoms): 37 to 65 s each on 8 vCPUs (AMD EPYC, Intel Xeon).", "ωB97M-V single point in our DFT code, with a search for lower electronic states (78 atoms): 3,206 s on 16 vCPUs (AMD EPYC 9755).", "rev-vdW-DF2 single points on 4 structures in our DFT code, with a search for lower electronic states (83 atoms): 303 s on 16 vCPUs (AMD EPYC).", "RPBE single points on 4 structures in our DFT code, with a search for lower electronic states (83 atoms): 254 s on 16 vCPUs (AMD EPYC).", "HSE06-D3(BJ) single points on 4 structures in our DFT code, with a search for lower electronic states (83 atoms): 2,941 s on 16 vCPUs (Intel Xeon).", "ωB97M-V single points on 4 structures in our DFT code, with a search for lower electronic states (83 atoms): 7,686 s on 16 vCPUs (AMD EPYC).", "r²SCAN+rVV10 force constants by finite differences in our DFT code, 5 runs (78 to 83 atoms): 299 to 1,544 s each on 16 vCPUs (AMD EPYC, Intel Xeon, Intel Xeon 6975P-C).", "r²SCAN+rVV10 force constants by finite differences in our DFT code, 2 runs (2 to 5 atoms): 36 to 82 s each on 8 vCPUs (AMD EPYC, AMD EPYC 9755)."]}